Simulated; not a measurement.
{"material": "amorphous Si₀.₇Ge₀.₃O₂ on 4H-SiC", "family": "amorphous insulators on GaN and silicon carbide", "design": {"channel": "4H-SiC", "host": "Si", "guest": "Ge", "share": 0.3, "nitrogen": 0}, "what": "one cell of amorphous Si₀.₇Ge₀.₃O₂", "formula": "Ge12O80Si28", "method": "Quenched from the melt with the learned potential PET-MAD, which also gave the vibrations, and relaxed with its cell in r²SCAN (our DFT code). The gap with vibrations is from one snapshot, so its difference from the gap at rest is noisy. A gap is at Γ. It passes over one filled level for every 20 anions, and up to as many empty ones that are spread over fewer than ten atoms. The optical permittivity is from r²SCAN in VASP.", "check_against_measurements": {"summary": "Barriers for holes were compared with 18 photoemission values from three groups, mostly of simple oxides on GaN. A change of insulator within one group's values was 0.63 eV off, against 1.03 eV for predicting no change, but among the metal oxides alone it was hardly better than predicting no change. Barriers for electrons failed the same check (1.6 eV off, no better than no change), and oxynitrides, the interface's own dipole and the other properties are unchecked.", "properties": {"barrier for holes": {"bar": "missed, with an error in a change of 0.63 eV, where 0.5 was allowed and predicting no change gives 1.03", "least_change_taken_as_resolved": "0.65 eV"}}, "failed": {"barrier for electrons": "an error in a change of 1.63 eV, against a bar of 0.50 and 1.60 for predicting no change"}}, "known_limit": "Against 12 measured cases on GaN and SiC, ten of this method's conduction edges were within about 0.8 eV, as often high as low. MgO's was about 3 eV too low, and that of an oxide of Al and Ti 1.5 eV too high. So a change in the barrier for electrons between insulators was no better than predicting none.", "caveats": ["By our own rule, a cell is partly crystallised if its cations' strongest Bragg peak is over half a perfect crystal's. Glassy ones have 0.15 to 0.4 of it, and some lie between.", "The hybrid's gaps of these glasses can miss those of real films by about 2 eV either way. Silica's is 9.9 eV against a measured 8.9 (Afanas'ev and Stesmans, 2000), and MgO's barriers on GaN are 2.3 eV for holes and 0.1 for electrons, against a measured 1.2 and 2.8 (Supardan and colleagues, 2019)."], "quench_ps": 13.8, "partly_crystallised": false, "density_g_cm3": 2.795, "optical_permittivity_zz": 2.335, "gap_ev": {"r2scan": 4.986, "hse06": 6.218, "dielectric_dependent_pbe0": 8.931, "dielectric_dependent_pbe0_with_vibrations": 7.85}, "cations": {"Ge": {"anions_around": 4.083, "median_bond_angstrom": 1.746}, "Si": {"anions_around": 4.0, "median_bond_angstrom": 1.623}}, "largest_force_left_ev_angstrom": 0.027, "structure_from_learned_potential": {"lattice_angstrom": [[12.013, 0.0, 0.0], [0.0, 12.013, 0.0], [0.0, 0.0, 12.013]], "sites_fractional": [["O", 0.6281, 0.3128, 0.7041], ["O", 0.679, 0.6714, 0.0054], ["O", 0.5665, 0.0881, 0.0924], ["O", 0.2762, 0.9451, 0.6201], ["O", 0.0008, 0.5276, 0.2342], ["O", 0.9001, 0.4901, 0.4287], ["O", 0.1692, 0.9923, 0.1423], ["Si", 0.0132, 0.8173, 0.3851], ["O", 0.4566, 0.685, 0.9538], ["O", 0.7503, 0.2275, 0.886], ["O", 0.7162, 0.8432, 0.394], ["O", 0.9521, 0.1082, 0.8729], ["O", 0.3313, 0.3814, 0.6925], ["O", 0.3239, 0.7397, 0.2704], ["Si", 0.3345, 0.7281, 0.6824], ["O", 0.6447, 0.9176, 0.7146], ["Si", 0.5003, 0.9887, 0.4327], ["Si", 0.3334, 0.0644, 0.5922], ["O", 0.0806, 0.4776, 0.0354], ["O", 0.1086, 0.2852, 0.6696], ["O", 0.0806, 0.9724, 0.7341], ["Si", 0.4405, 0.4637, 0.1934], ["Si", 0.4859, 0.0034, 0.0249], ["Ge", 0.6297, 0.4336, 0.622], ["Si", 0.8019, 0.6264, 0.9712], ["O", 0.3338, 0.6018, 0.7262], ["Si", 0.1091, 0.2053, 0.5613], ["O", 0.7874, 0.0533, 0.0052], ["O", 0.758, 0.1858, 0.1945], ["Ge", 0.9153, 0.0263, 0.4943], ["Ge", 0.2188, 0.3178, 0.7602], ["Si", 0.9868, 0.7558, 0.8912], ["O", 0.1903, 0.2862, 0.2252], ["O", 0.1359, 0.2706, 0.4443], ["O", 0.2681, 0.9896, 0.8373], ["O", 0.1622, 0.417, 0.8465], ["Ge", 0.7051, 0.0696, 0.1238], ["O", 0.842, 0.0385, 0.3675], ["O", 0.6429, 0.7422, 0.5814], ["O", 0.0796, 0.0831, 0.3459], ["Si", 0.8897, 0.2108, 0.1695], ["O", 0.928, 0.7119, 0.3756], ["Ge", 0.5611, 0.7515, 0.0287], ["O", 0.1462, 0.6587, 0.1794], ["O", 0.0019, 0.8891, 0.9132], ["Ge", 0.8383, 0.4732, 0.7599], ["O", 0.4539, 0.9189, 0.3275], ["O", 0.97, 0.522, 0.7262], ["O", 0.2934, 0.0963, 0.2917], ["Si", 0.8725, 0.619, 0.4543], ["Si", 0.194, 0.4568, 0.9712], ["O", 0.3848, 0.9671, 0.1102], ["Ge", 0.9043, 0.4405, 0.2867], ["Ge", 0.6596, 0.4826, 0.3575], ["O", 0.7148, 0.9558, 0.2134], ["O", 0.4034, 0.1012, 0.702], ["O", 0.9876, 0.9022, 0.4865], ["O", 0.5029, 0.4995, 0.6353], ["Si", 0.3493, 0.0969, 0.8274], ["O", 0.2729, 0.2076, 0.8389], ["O", 0.2835, 0.5585, 0.9695], ["Si", 0.4052, 0.4885, 0.7283], ["Si", 0.1922, 0.6769, 0.4882], ["O", 0.3262, 0.5285, 0.2178], ["O", 0.7362, 0.5215, 0.6651], ["O", 0.9916, 0.1344, 0.5562], ["O", 0.7944, 0.9821, 0.5637], ["Si", 0.2934, 0.2856, 0.1357], ["Ge", 0.0509, 0.0059, 0.2248], ["O", 0.8432, 0.3301, 0.7274], ["O", 0.0184, 0.7316, 0.7591], ["O", 0.758, 0.4491, 0.2595], ["O", 0.733, 0.1252, 0.7025], ["O", 0.0572, 0.6919, 0.9835], ["Si", 0.8505, 0.1601, 0.9484], ["O", 0.5338, 0.7096, 0.3918], ["O", 0.5345, 0.492, 0.2881], ["Ge", 0.4595, 0.78, 0.2856], ["O", 0.7298, 0.6227, 0.4207], ["Si", 0.2462, 0.6275, 0.2616], ["O", 0.7949, 0.5125, 0.8933], ["O", 0.6189, 0.0423, 0.3959], ["Si", 0.9755, 0.9837, 0.8218], ["O", 0.1361, 0.7783, 0.4193], ["O", 0.9558, 0.0925, 0.162], ["O", 0.5552, 0.8919, 0.9885], ["O", 0.2177, 0.5885, 0.3901], ["O", 0.4583, 0.7838, 0.7023], ["Si", 0.7248, 0.9717, 0.3472], ["O", 0.8577, 0.9507, 0.7649], ["O", 0.4547, 0.4814, 0.8543], ["Si", 0.6517, 0.7386, 0.4475], ["O", 0.4462, 0.0747, 0.9171], ["Si", 0.0009, 0.6381, 0.6647], ["O", 0.4113, 0.076, 0.4831], ["O", 0.4078, 0.3324, 0.1929], ["O", 0.2241, 0.1375, 0.5729], ["O", 0.8982, 0.2489, 0.0393], ["O", 0.5189, 0.9064, 0.5362], ["O", 0.0038, 0.8756, 0.2636], ["O", 0.8783, 0.6037, 0.0796], ["Si", 0.2081, 0.9229, 0.7369], ["Si", 0.7551, 0.9933, 0.691], ["Si", 0.4182, 0.5556, 0.9625], ["Ge", 0.1817, 0.1887, 0.3322], ["O", 0.2634, 0.358, 0.0298], ["Ge", 0.0299, 0.5984, 0.1012], ["O", 0.8555, 0.7239, 0.8952], ["O", 0.8955, 0.6606, 0.5793], ["O", 0.2364, 0.7916, 0.7516], ["O", 0.304, 0.7204, 0.5502], ["O", 0.4807, 0.5011, 0.0703], ["O", 0.3084, 0.1609, 0.0886], ["Si", 0.7373, 0.2484, 0.754], ["Si", 0.5649, 0.8373, 0.6406], ["O", 0.9348, 0.2996, 0.2603], ["O", 0.6466, 0.4053, 0.4779], ["Si", 0.2903, 0.0492, 0.1621], ["O", 0.1084, 0.6278, 0.5832], ["O", 0.5435, 0.7482, 0.173]]}, "structure_after_r2scan": {"lattice_angstrom": [[11.758, -0.068, -0.099], [-0.068, 12.222, -0.303], [-0.099, -0.303, 12.155]], "sites_fractional": [["O", 0.6375, 0.3164, 0.7097], ["O", 0.6679, 0.6743, 0.9904], ["O", 0.5679, 0.0861, 0.0923], ["O", 0.2719, 0.942, 0.6143], ["O", 0.9875, 0.5156, 0.217], ["O", 0.9082, 0.4956, 0.4266], ["O", 0.1678, 0.9837, 0.1428], ["Si", 0.0191, 0.818, 0.3891], ["O", 0.439, 0.6867, 0.9654], ["O", 0.7611, 0.2289, 0.8905], ["O", 0.7181, 0.8402, 0.3844], ["O", 0.9599, 0.1063, 0.8812], ["O", 0.3336, 0.3888, 0.6913], ["O", 0.324, 0.7248, 0.262], ["Si", 0.34, 0.7288, 0.6835], ["O", 0.6407, 0.931, 0.7081], ["Si", 0.4933, 0.9823, 0.4295], ["Si", 0.333, 0.0584, 0.5919], ["O", 0.0561, 0.4864, 0.0142], ["O", 0.1111, 0.2907, 0.665], ["O", 0.0757, 0.9658, 0.7329], ["Si", 0.4319, 0.4585, 0.1921], ["Si", 0.4871, 0.0042, 0.0164], ["Ge", 0.6346, 0.4319, 0.6281], ["Si", 0.7973, 0.6368, 0.9673], ["O", 0.3385, 0.6087, 0.7318], ["Si", 0.1149, 0.2053, 0.5599], ["O", 0.788, 0.0551, 0.0052], ["O", 0.7604, 0.1815, 0.2022], ["Ge", 0.9161, 0.026, 0.4955], ["Ge", 0.2251, 0.3194, 0.7568], ["Si", 0.9878, 0.7603, 0.8955], ["O", 0.1849, 0.279, 0.2285], ["O", 0.1572, 0.2634, 0.4487], ["O", 0.267, 0.0009, 0.8286], ["O", 0.161, 0.4128, 0.8441], ["Ge", 0.7085, 0.0666, 0.1254], ["O", 0.8417, 0.0332, 0.3699], ["O", 0.6473, 0.7525, 0.5723], ["O", 0.0943, 0.0764, 0.3501], ["Si", 0.8952, 0.2052, 0.1811], ["O", 0.932, 0.7127, 0.3817], ["Ge", 0.5546, 0.7573, 0.0254], ["O", 0.1349, 0.6525, 0.1836], ["O", 0.0045, 0.8929, 0.9155], ["Ge", 0.8504, 0.4757, 0.7625], ["O", 0.4416, 0.9114, 0.3246], ["O", 0.9804, 0.5262, 0.7221], ["O", 0.3065, 0.1022, 0.2784], ["Si", 0.8762, 0.6213, 0.4557], ["Si", 0.178, 0.4531, 0.9711], ["O", 0.3822, 0.971, 0.0951], ["Ge", 0.9026, 0.436, 0.2883], ["Ge", 0.6532, 0.4776, 0.363], ["O", 0.7156, 0.9541, 0.2084], ["O", 0.4127, 0.0935, 0.6985], ["O", 0.9944, 0.9078, 0.4874], ["O", 0.512, 0.5042, 0.6516], ["Si", 0.3569, 0.1014, 0.8215], ["O", 0.2898, 0.2167, 0.8313], ["O", 0.2732, 0.5502, 0.9825], ["Si", 0.4071, 0.4953, 0.7355], ["Si", 0.1948, 0.6777, 0.4891], ["O", 0.3114, 0.5134, 0.2198], ["O", 0.7494, 0.5163, 0.664], ["O", 0.9919, 0.1404, 0.5493], ["O", 0.7979, 0.982, 0.5664], ["Si", 0.2779, 0.2811, 0.1294], ["Ge", 0.0535, 0.9984, 0.2306], ["O", 0.8566, 0.3331, 0.74], ["O", 0.021, 0.7328, 0.7652], ["O", 0.7516, 0.4363, 0.2678], ["O", 0.7428, 0.1319, 0.7027], ["O", 0.0534, 0.6995, 0.9897], ["Si", 0.8564, 0.1589, 0.9553], ["O", 0.535, 0.7076, 0.3816], ["O", 0.5249, 0.4841, 0.2924], ["Ge", 0.4586, 0.7755, 0.2794], ["O", 0.731, 0.6221, 0.42], ["Si", 0.2385, 0.6185, 0.261], ["O", 0.8014, 0.5207, 0.8916], ["O", 0.615, 0.0324, 0.394], ["Si", 0.9765, 0.9822, 0.8261], ["O", 0.1439, 0.7807, 0.4261], ["O", 0.9575, 0.0866, 0.1745], ["O", 0.5529, 0.8913, 0.9799], ["O", 0.211, 0.5889, 0.3884], ["O", 0.4653, 0.7876, 0.7009], ["Si", 0.7233, 0.966, 0.3419], ["O", 0.8535, 0.9542, 0.7699], ["O", 0.4486, 0.486, 0.8629], ["Si", 0.6549, 0.7396, 0.44], ["O", 0.453, 0.0768, 0.9127], ["Si", 0.0043, 0.6417, 0.6662], ["O", 0.4036, 0.0699, 0.4801], ["O", 0.4016, 0.3287, 0.1752], ["O", 0.2239, 0.1341, 0.5888], ["O", 0.9068, 0.2413, 0.0543], ["O", 0.5107, 0.9034, 0.5305], ["O", 0.0085, 0.8707, 0.269], ["O", 0.8669, 0.6243, 0.0817], ["Si", 0.2077, 0.9243, 0.7313], ["Si", 0.7569, 0.0006, 0.6911], ["Si", 0.4094, 0.5573, 0.9725], ["Ge", 0.1919, 0.1846, 0.3308], ["O", 0.2294, 0.3524, 0.035], ["Ge", 0.0177, 0.6015, 0.0973], ["O", 0.8524, 0.7314, 0.8956], ["O", 0.8962, 0.6629, 0.5821], ["O", 0.2413, 0.7978, 0.7481], ["O", 0.3128, 0.7137, 0.5516], ["O", 0.4751, 0.5083, 0.0786], ["O", 0.2894, 0.1575, 0.0768], ["Si", 0.748, 0.2529, 0.7608], ["Si", 0.5654, 0.8436, 0.6333], ["O", 0.9384, 0.2964, 0.2741], ["O", 0.6393, 0.4079, 0.4824], ["Si", 0.288, 0.0504, 0.1508], ["O", 0.1115, 0.6346, 0.5838], ["O", 0.5483, 0.7616, 0.1687]]}, "run_times": ["r²SCAN and HSE06 on the channel's crystal in our DFT code (8 atoms): 8 s on 16 vCPUs (Intel Xeon).", "melt, quench and vibrations of the glass with PET-MAD, 6 runs (120 atoms): 1,180 to 2,224 s each on 4 vCPUs (AMD EPYC, Intel Xeon).", "r²SCAN relaxation of the glass in our DFT code, 6 runs (120 atoms): 95 to 246 s each on 16 vCPUs (AMD EPYC, Intel Xeon).", "levels of the glass in our DFT code, once with HSE06 and twice with dielectric-dependent PBE0, 6 runs (120 atoms): 286 to 622 s each on 16 vCPUs (AMD EPYC).", "melt and quench of the insulator on the channel with PET-MAD, 10 runs (288 atoms): 823 to 2,573 s each on 16 vCPUs (AMD EPYC, Intel Xeon).", "r²SCAN relaxation of the stack in our DFT code, 10 runs (384 atoms): 162 to 491 s each on 16 vCPUs (AMD EPYC, Intel Xeon)."]}